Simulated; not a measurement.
{"formula": "MgAl2O4", "space_group": "Cmcm", "property": "point defect", "of": {"defect": "Al on Mg's site"}, "method": {"name": "r²SCAN supercell at one k-point, searched from several starting structures in PBEsol, corrected for its size, and set against HSE06's band edges", "program": "VASP 6.6.1, with our DFT code for the band edges and the permittivity, and pydefect 0.10.1 for the correction", "known_error": "This sort of defect wasn't checked systematically, but donors' levels deeper than 0.1 eV were 0.4 eV from measured ones on average, and anion vacancies' 0.6 eV; formation energies were 0.5 eV off for Schottky and Frenkel pairs, nearly all in halides, and a like calculation of neutral oxygen vacancies was 0.8 eV off."}, "notes": ["Charges from +1 to −1 were calculated, in a supercell of 112 atoms whose images lie 10.7 Å apart. There, at one mean-value k-point, away from Γ, VASP relaxed ten defect structures with PBEsol, and then, with r²SCAN, the best at each charge that the defect held. A relaxation stops, often at its first step in the second functional, once it is predicted to gain under 4 meV more in the first or 8 meV in the second, and that gain is counted. One that runs out of steps may have up to 50 meV left. The size correction (after Kumagai and Oba) uses a static permittivity of 11.5 to 18.4 by axis.", "The remaining notes are on the crystal's structure and ground state.", "The gap in r²SCAN is typically 20 to 30% too narrow, by our tests."], "caution": "Some of these results are doubtful; see the notes after them.", "values": {"host_band_gap_eV": 7.12, "stable_charges": null, "transition_levels": [{"charges": "+1/0", "above_valence_band_eV": null, "below_conduction_band_eV": null}, {"charges": "0/-1", "above_valence_band_eV": null, "below_conduction_band_eV": null}], "formation_energy_with_fermi_level_at_valence_band_top_eV": {"+1": -3.19, "0": null, "-1": 9.51}, "formation_energy_with_fermi_level_in_mid_gap_eV": 0.36, "growth_for_these_energies": {"favours_the_defect": "most", "chemical_potentials_from_elements_at_0_K_eV": {"Al": 0.0, "Mg": -0.43}, "in_equilibrium_with": ["the phases into which the crystal would decompose, in its place", "elemental Al", "solid Mg₃Al₁₄O₂₄ from the Materials Project"]}, "opposite_growth": {"chemical_potentials_from_elements_at_0_K_eV": {"Al": -6.62, "Mg": -4.85}, "in_equilibrium_with": ["the phases into which the crystal would decompose, in its place", "O₂ gas at 1000 K and 1 bar", "solid MgO from the Materials Project"], "adds_to_formation_energy_eV": 2.21}, "unpaired_electrons": {"+1": 0, "0": 1, "-1": 0}}, "structure": {"cell": {"a": 2.775, "b": 9.17, "c": 9.372}, "sites": [["Mg", "4c", 0, 0.1113, 0.25], ["Al", "8f", 0, 0.3656, 0.0731], ["O", "4a", 0, 0, 0], ["O", "4c", 0, 0.4518, 0.25], ["O", "8f", 0, 0.2699, 0.6101]], "relaxed_in": "r²SCAN", "starting_structure": "a calculated one from the Open Quantum Materials Database"}, "ground_state": {"method": "r²SCAN", "program": "our DFT code", "energy_above_hull_meV_per_atom": 97, "magnetic_order": "none"}, "notes_on_the_results": {"notes": ["Aligned by the mean electrostatic potential, HSE06's valence-band top lies 0.93 eV below r²SCAN's, and its conduction-band bottom 0.04 eV above r²SCAN's, whose gap is 6.15 eV with the supercell's settings. Unless it is said below, a deep level stays put while those edges move, so its depth changes by that edge's shift.", "The charges' crossing (+1/−1) lies 6.35 eV above the valence-band top.", "At a charge of +1, it has 6 O at 1.90 to 2.10 Å, where Mg had 6 O at 2.02 to 2.20 Å. At a charge of −1, it has 5 O at 1.84 to 2.34 Å, where Mg had 6 O at 2.02 to 2.20 Å (of which 2 O are now 2.82 Å away), and lies 0.5 Å off the site, and one Al atom has moved 1.0 Å towards the defect's site. At a charge of 0 the defect has the localised electron. 33% of its orbital is on one Al, with 42% in all on four O nearby. The Al's 6 bonds to O, of 1.90 to 2.10 Å, change by between −0.03 and +0.61 Å. The Al moves 0.46 Å relative to those neighbours.", "These energies put the crystal 55 meV per atom above its competing phases of other formulas, so it is taken as level with them, which narrows the chemical potentials' range or fixes them.", "The following capture's numbers are only for information, and aren't settled, since the energy of one of its two charges isn't. At a charge of 0 the defect can capture a hole from the valence-band top, which frees 5.75 eV. The atoms then move, by 4.8 amu^½ Å in mass-weighted distance, and give 2.79 eV to phonons, so the emission peaks at 2.96 eV. Of that relaxation, 0.54 eV is the correction for the cell's size, mostly for the ions' polarisation beyond it. The motion and its forces are only those within the cell. By the forces that set off that motion, the phonons' mean energy is 64 meV, and so the Huang–Rhys factor is 44. That makes the band 0.99 eV wide at half its height in the cold, and 1.08 eV at 300 K. The two states' parabolas cross 0.79 eV up, which is the classical barrier to capture without light. Any error in HSE06's gap passes into these energies.", "At a charge of 0 the electron is loosely trapped. In our tests such ones came out up to 1.1 eV deeper than in HSE06, so that charge's energy and levels aren't settled.", "These numbers aren't settled, and are only for information. The charges that came out stable are +1, 0 and −1. With the Fermi level at the valence-band top, the formation energy came out at 2.56 eV at a charge of 0. A localised carrier's energy is from an orbital of the distorted cell without it, and moves with its band edge from r²SCAN to HSE06. Counted from the valence-band top, the runs put the level (+1/0) at 5.75 eV and the level (0/−1) at 6.95 eV.", "O₂ is taken as no richer than at 1000 K and 1 bar, and all else is at 0 K. With the Fermi level less than 3.19 eV above the valence-band top its energy is below zero, so it would form until it had pushed the Fermi level back. No growth is in equilibrium with so unstable a crystal. Its own atoms' chemical potentials are on average 0.06 eV higher than those that are used, and one element's may be several times that, which would shift the formation energies, but not the levels.", "Only the nearest neighbours are listed, so longer bonds may be left out. HSE06 often makes so wide a gap too narrow, by a few tenths of an eV or, in the widest, by over 2 eV, so levels may lie further from one edge or both than is given, and one just inside the true gap may be missed. The edges' error also passes into the formation energies of charged states, and of those with a shallow or localised carrier.", "The remaining notes are on the crystal's structure and ground state.", "The crystal lies 97 meV per atom above another structure of this formula, a measured one (COD 9005807) in space group Fd-3m."]}, "run_times": {"this_property": ["Our DFT code, r²SCAN single point (14 atoms, 80 k-points): 6 s on 4 vCPUs (AMD EPYC).", "Our DFT code, HSE06 single point with band energies (14 atoms, 40 k-points, bands at 3 k-points): 22 s on 16 vCPUs (AMD EPYC).", "Our DFT code, r²SCAN single point with band energies (14 atoms, 225 k-points, bands at 4 k-points): 14 s on 4 vCPUs (Intel Xeon).", "Our DFT code, r²SCAN DFPT Γ-point phonons, permittivity and Born charges with their ground state (14 atoms, 80 k-points, further k-points of its own for the field's response): 14 s on 16 vCPUs (AMD EPYC).", "pydefect, finite-size charge corrections, 17 runs: 2 to 3 s each on 4 vCPUs (Intel Xeon), summing to 41 s.", "Its runs, timed or not, include those on the perfect crystal, and any on an element, but not those behind its hull of competing phases."]}}